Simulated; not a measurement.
{"formula": "AlF3", "space_group": "R-3c", "property": "a dopant's or impurity's charge states, levels and formation energy", "of": {"defect": "O on F's site"}, "series": ["Guests on F's site in AlF3 (R-3c)", "O on F's site in different crystals"], "results": {"r²SCAN": {"method": {"name": "r²SCAN supercell at one k-point, searched from several starting structures in PBEsol, corrected for its size, and set against HSE06's band edges, with the energies of the states that are stable or nearly so from a larger supercell of 152 atoms", "program": "VASP 6.6.1 for the supercells and the alignment of the band edges, and our DFT code for the host's permittivities, gap in HSE06 and competing phases, with our own scripts for the search, the relaxations and the size correction", "known_error": "As it's run here, 23 levels of single acceptors were 0.20 eV from measured ones on average, or 48% of their mean depth, and mostly too deep. It gave no value for 1 more, which may be the harder ones. The tests of the method as it's run here weren't blind: the calculation, and our rules for which values count, were refined after results on those cases had been seen, though nothing was fitted to them. With earlier builds and no larger supercell, a blind test missed our pass mark on 15 acceptors, whose depths were 0.20 eV from measured ones on average (75% of the mean depth), and mostly too large. Formation energies were checked only for 8 interstitial 3d metals in Si, and were 0.43 eV (16%) from measured ones on average, and mostly too low.", "formation_energies": "They are VASP's, all raised by 0.02 eV, which is our DFT code's difference from it on single points at a charge of −1, each with its own elements. That is because VASP's PAW files here are lighter."}, "values": {"host_band_gap_in_HSE06_eV": 10.52, "stable_charges": [1, 0, -1], "transition_levels": [{"charges": "+1/0", "above_valence_band_eV": 1.9, "below_conduction_band_eV": 8.62}, {"charges": "0/-1", "above_valence_band_eV": 5.23, "below_conduction_band_eV": 5.28}], "formation_energy_with_fermi_level_at_valence_band_top_eV": {"+2": 0.12, "+1": 0.03, "0": 1.93, "-1": 7.16}, "formation_energy_with_fermi_level_in_mid_gap_eV": 1.9, "growth_for_these_energies": {"favours_the_defect": "most", "chemical_potentials_from_elements_at_0_K_eV": {"O": -1.1, "F": -2.96}, "in_equilibrium_with": ["O₂ gas at 1000 K and 1 bar", "solid Al₂O₃ from the Materials Project"]}, "unpaired_electrons": {"+1": 2, "0": 1, "-1": 0}, "capture_of_a_carrier": {"charge_before": 0, "captures": "electron", "zero_phonon_line_eV": 5.28, "relaxation_energy_eV": 1.86, "mean_phonon_energy_meV": 73, "huang_rhys_factor": 25.6, "classical_barrier_to_nonradiative_capture_eV": 1.58, "emission_peak_if_radiative_eV": 3.43, "emission_width_at_300_K_eV": 0.92}}, "bader_charges": {"method": "Bader's partition of r²SCAN's density in our DFT code, on VASP's structures and spins, in units of e. They are usually much smaller than formal charges.", "by_the_cell's_charge": {"+1": {"guest": -0.23, "atom_that_it_replaces": -0.89, "nearest_neighbours": [{"element": "Al", "count": 2, "mean_charge": 2.66, "in_the_perfect_crystal": 2.66}, {"element": "F", "count": 2, "mean_charge": -0.84, "in_the_perfect_crystal": -0.89}]}, "0": {"guest": -0.89, "atom_that_it_replaces": -0.89, "nearest_neighbours": [{"element": "Al", "count": 2, "mean_charge": 2.65, "in_the_perfect_crystal": 2.66}]}, "−1": {"guest": -1.66, "atom_that_it_replaces": -0.89, "nearest_neighbours": [{"element": "Al", "count": 2, "mean_charge": 2.65, "in_the_perfect_crystal": 2.66}]}}}, "second_code": {"method": "Our DFT code repeated the stable states in r²SCAN as single points on VASP's structures and spins, with its own PAW files and its own energies of the elements. It then searched each for a lower electronic state, with the spin free and the atoms held. The structures, the band edges, any change in a larger supercell and any hydrogen-like estimate are taken from the first calculation, so those aren't checked.", "levels_above_valence_band": {"(+1/0)": {"VASP_eV": 1.9, "dft_eV": 1.93, "difference_as_percent_of_the_gap": 0.3}, "(0/−1)": {"VASP_eV": 5.23, "dft_eV": 5.18, "difference_as_percent_of_the_gap": -0.5}}, "formation_energy_from_the_elements_in_mid_gap": {"VASP_eV": 3.74, "dft_eV": 3.76, "difference_as_percent": 0.5}, "search_by_charge": {"+1": "It found no state more than 0.05 eV lower.", "0": "It found no state more than 0.05 eV lower.", "−1": "It found no state more than 0.05 eV lower."}}, "g0w0": {"method": "Our DFT code ran G₀W₀ from r²SCAN, without spin–orbit coupling, on the host's own cell, with a k-mesh of 3×3×3, and on the defect's closed shells, with the supercell's 64 sites and one k-point. A closed shell's quasiparticle gives the level with the atoms held, and our own code corrects that for the cell's size, taking its charge as a point. VASP's energy of the relaxation that follows is added where an electron leaves, and subtracted where one arrives. A level that takes several electrons at once is the mean of its steps. These levels weren't converged in the cell's size or checked against measurements, and a d or f level can depend strongly on the functional from which G₀W₀ starts.", "host's_gap_eV": 13.68, "levels": {"(0/−1)": {"r²SCAN's_level_as_percent_of_HSE06's_gap": 50, "G₀W₀'s_level_above_its_valence_band_eV": 7.35, "as_percent_of_its_gap": 54, "steps": [{"from_charge": -1, "to_charge": 0, "G₀W₀'s_level_with_the_atoms_held_eV": 5.46, "r²SCAN's_relaxation_energy_eV": 1.9}]}}}}, "HSE06": {"method": {"name": "HSE06 supercell at one k-point, with the atoms relaxed from where r²SCAN left them after a search in PBEsol, and also from where the other hybrid did, and corrected for its size, with r²SCAN's changes of energy in a larger supercell of 152 atoms", "program": "Our DFT code, after the semilocal runs in VASP 6.6.1, with our own scripts for the search, the relaxations and the size correction", "known_error": "As it's run here, 22 levels of single acceptors were 0.12 eV from measured ones on average, or 29% of their mean depth. It gave no value for 2 more, which may be the harder ones. The tests of the method as it's run here weren't blind: the calculation, and our rules for which values count, were refined after results on those cases had been seen, though nothing was fitted to them."}, "values": {"host_band_gap_eV": 10.54, "stable_charges": [2, 1, 0, -1], "transition_levels": [{"charges": "+2/+1", "above_valence_band_eV": 0.28, "below_conduction_band_eV": 10.26}, {"charges": "+1/0", "above_valence_band_eV": 1.83, "below_conduction_band_eV": 8.72}, {"charges": "0/-1", "above_valence_band_eV": 5.18, "below_conduction_band_eV": 5.36}], "capture_of_a_carrier": {"charge_before": 0, "captures": "electron", "zero_phonon_line_eV": 5.36, "relaxation_energy_eV": 2.05, "mean_phonon_energy_meV": 71, "huang_rhys_factor": 28.7, "classical_barrier_to_nonradiative_capture_eV": 1.34, "emission_peak_if_radiative_eV": 3.31, "emission_width_at_300_K_eV": 0.96}}}, "DD-RSH-CAM": {"method": {"name": "DD-RSH-CAM supercell at one k-point, with the atoms relaxed from where r²SCAN left them after a search in PBEsol, and also from where the other hybrid did, and corrected for its size, with r²SCAN's changes of energy in a larger supercell of 152 atoms", "program": "Our DFT code, after the semilocal runs in VASP 6.6.1, with our own scripts for the search, the relaxations and the size correction", "known_error": "As it's run here, 20 levels of single acceptors were 0.53 eV from measured ones on average, or 122% of their mean depth, and mostly too deep. We count that as a miss. It gave no value for 4 more, which may be the harder ones. The tests of the method as it's run here weren't blind: the calculation, and our rules for which values count, were refined after results on those cases had been seen, though nothing was fitted to them."}, "values": {"host_band_gap_eV": 15.53, "stable_charges": [2, 1, 0, -1], "transition_levels": [{"charges": "+2/+1", "above_valence_band_eV": 2.82, "below_conduction_band_eV": 12.7}, {"charges": "+1/0", "above_valence_band_eV": 5.31, "below_conduction_band_eV": 10.22}, {"charges": "0/-1", "above_valence_band_eV": 8.9, "below_conduction_band_eV": 6.63}], "capture_of_a_carrier": {"charge_before": -1, "captures": "hole", "zero_phonon_line_eV": 8.9, "relaxation_energy_eV": 2.07, "mean_phonon_energy_meV": 85, "huang_rhys_factor": 24.5, "classical_barrier_to_nonradiative_capture_eV": 5.62, "emission_peak_if_radiative_eV": 6.83, "emission_width_at_300_K_eV": 1.02}}}}, "agreement": "The functionals r²SCAN, HSE06 and DD-RSH-CAM agree that this defect can turn positive (a donor level) or negative (an acceptor level), but not on its charges: in r²SCAN it is stable at a charge of +1, 0 and −1; in HSE06 and DD-RSH-CAM at +2, +1, 0 and −1. A level counts here however deep it is, and needn't dope the crystal. Of the levels that can be compared, (+1/0) differs most: r²SCAN, HSE06 and DD-RSH-CAM put it 18%, 17% and 34% of the way up their gaps, and differ by 17% of the gap. These results aren't independent: the hybrids start from r²SCAN's structures and spins, or from each other's, and try no other charge, and r²SCAN takes HSE06's band edges.", "formation_energy_from_the_elements_in_mid_gap": {"about": "The guest comes from its element at 0 K, and any atom that it replaces returns to its own, so no compound limits their chemical potentials. The Fermi level is in the middle of HSE06's gap, and each method has its own lowest charge there. The elements have r²SCAN's structures and magnetic orders in each method, but for weak moments and moves worth under 0.05 eV, and any change that r²SCAN found in a larger supercell is added in each. Unless it's noted otherwise, the r²SCAN and rev-vdW-DF2 values are VASP's, shifted by our DFT code's difference from it on single points in r²SCAN. The HSE06 value comes from the same code and supercells as its levels, with no dispersion forces. The rev-vdW-DF2 value comes from single points in VASP on r²SCAN's structures and spins, at each charge within 0.5 eV of the lowest in r²SCAN. HSE06's and rev-vdW-DF2's formation energies haven't been checked against measurements.", "r²SCAN": {"program": "VASP, shifted towards our DFT code", "charge": -1, "energy_eV": 3.76}, "HSE06": {"program": "our DFT code", "charge": -1, "energy_eV": 3.77, "by_charge_with_fermi_level_at_valence_band_top_eV": {"+2": 1.75, "+1": 2.03, "0": 3.86, "−1": 9.04}}, "rev-vdW-DF2": {"program": "VASP, shifted towards our DFT code", "charge": -1, "energy_eV": 3.52}, "agreement": {"on_the_sign": "they agree", "spread_eV": 0.25, "spread_as_percent_of_the_mean_size": 7}}, "explaining_quantities": {"about": "These are for the first supercell, and the charges that came out stable, except those whose energy is only an estimate. Each functional relaxes from the last one's structure, and stops once it's predicted to gain under 8 meV more (16 in r²SCAN, after its first step), so distances may be a few hundredths of an Å off its own minimum, or still the last one's. One k-point can split bonds that should be equal, by as much as 6% for a soft centre in a narrow gap, and so a splitting of that size doesn't show a real distortion. A guest's move off its site may be false too. Orbitals are Kohn–Sham ones at the supercell's one k-point, which misses the band edges, and count from that functional's own valence-band top with no correction for the cell's charge, so they aren't transition levels. The nearest atoms needn't all be bonded.", "host_band_edges_on_r²SCAN's_structure_with_the_mean_potentials_aligned": {"r²SCAN": {"valence_band_top_eV": 0.0, "conduction_band_bottom_eV": 9.08}, "HSE06": {"valence_band_top_eV": -1.18, "conduction_band_bottom_eV": 9.34}}, "host_static_permittivity_in_r²SCAN_principal_values": [4.7, 4.7, 5.0], "r²SCAN": {"moments_and_shares": "within VASP's atomic spheres", "nearest_atoms_of_the_replaced_atom_Å": {"Al": [1.8, 1.8]}, "by_charge": {"+1": {"nearest_atoms_Å": {"Al": [1.99, 1.99], "F": [2.4, 2.4, 2.45, 2.46]}, "guest_off_its_site_Å": 0.16, "largest_move_of_a_host_atom_Å": 0.22, "the_cell's_moment_μB": 2, "moment_on_the_guest_μB": 1.43, "highest_filled_orbital": {"eV": -0.03, "percent_on_the_guest": 0}, "lowest_empty_orbital": {"eV": 1.24, "percent_on_the_guest": 80}}, "0": {"no_atom_moved_in_this_functional": true, "nearest_atoms_Å": {"Al": [1.84, 1.84]}, "guest_off_its_site_Å": 0.09, "largest_move_of_a_host_atom_Å": 0.06, "the_cell's_moment_μB": 1, "moment_on_the_guest_μB": 0.74, "highest_filled_orbital": {"eV": 1.45, "percent_on_the_guest": 84}, "lowest_empty_orbital": {"eV": 3.62, "percent_on_the_guest": 89}}, "-1": {"no_atom_moved_in_this_functional": true, "nearest_atoms_Å": {"Al": [1.69, 1.7]}, "guest_off_its_site_Å": 0.12, "largest_move_of_a_host_atom_Å": 0.14, "the_cell's_moment_μB": 0, "highest_filled_orbital": {"eV": 3.99, "percent_on_the_guest": 90}, "lowest_empty_orbital": {"eV": 9.8, "percent_on_the_guest": 1}}}}, "HSE06": {"moments_and_shares": "Hirshfeld's and Voronoi's, in our DFT code", "nearest_atoms_of_the_replaced_atom_Å": {"Al": [1.8, 1.8]}, "by_charge": {"+2": {"nearest_atoms_Å": {"F": [1.31], "Al": [2.04]}, "guest_off_its_site_Å": 0.6, "largest_move_of_a_host_atom_Å": 1.26, "the_cell's_moment_μB": 1, "moment_on_the_guest_μB": 0.73, "highest_filled_orbital": {"eV": 0.08, "percent_on_the_guest": 0}, "lowest_empty_orbital": {"eV": 2.96, "percent_on_the_guest": 71}}, "+1": {"nearest_atoms_Å": {"Al": [2.03, 2.03], "F": [2.41, 2.42, 2.47, 2.47]}, "guest_off_its_site_Å": 0.12, "largest_move_of_a_host_atom_Å": 0.25, "the_cell's_moment_μB": 2, "moment_on_the_guest_μB": 1.74, "highest_filled_orbital": {"eV": -0.04, "percent_on_the_guest": 0}, "lowest_empty_orbital": {"eV": 3.04, "percent_on_the_guest": 85}}, "0": {"nearest_atoms_Å": {"Al": [1.86, 1.86]}, "guest_off_its_site_Å": 0.08, "largest_move_of_a_host_atom_Å": 0.06, "the_cell's_moment_μB": 1, "moment_on_the_guest_μB": 0.88, "highest_filled_orbital": {"eV": 1.7, "percent_on_the_guest": 83}, "lowest_empty_orbital": {"eV": 5.68, "percent_on_the_guest": 86}}, "-1": {"nearest_atoms_Å": {"Al": [1.68, 1.69]}, "guest_off_its_site_Å": 0.1, "largest_move_of_a_host_atom_Å": 0.14, "the_cell's_moment_μB": 0, "highest_filled_orbital": {"eV": 4.21, "percent_on_the_guest": 85}, "lowest_empty_orbital": {"eV": 11.27, "percent_on_the_guest": 1}}}}, "DD-RSH-CAM": {"moments_and_shares": "Hirshfeld's and Voronoi's, in our DFT code", "nearest_atoms_of_the_replaced_atom_Å": {"Al": [1.77, 1.77]}, "by_charge": {"+2": {"nearest_atoms_Å": {"F": [1.28], "Al": [2.04]}, "guest_off_its_site_Å": 0.58, "largest_move_of_a_host_atom_Å": 1.4, "the_cell's_moment_μB": 1, "moment_on_the_guest_μB": 0.82, "highest_filled_orbital": {"eV": 0.09, "percent_on_the_guest": 0}, "lowest_empty_orbital": {"eV": 9.15, "percent_on_the_guest": 77}}, "+1": {"nearest_atoms_Å": {"Al": [2.05, 2.05], "F": [2.44, 2.44, 2.5, 2.5, 2.5, 2.5]}, "guest_off_its_site_Å": 0.01, "largest_move_of_a_host_atom_Å": 0.27, "the_cell's_moment_μB": 2, "moment_on_the_guest_μB": 1.85, "highest_filled_orbital": {"eV": -0.07, "percent_on_the_guest": 0}, "lowest_empty_orbital": {"eV": 9.14, "percent_on_the_guest": 88}}, "0": {"nearest_atoms_Å": {"Al": [1.84, 1.84]}, "guest_off_its_site_Å": 0.08, "largest_move_of_a_host_atom_Å": 0.06, "the_cell's_moment_μB": 1, "moment_on_the_guest_μB": 0.91, "highest_filled_orbital": {"eV": 2.3, "percent_on_the_guest": 85}, "lowest_empty_orbital": {"eV": 12.04, "percent_on_the_guest": 83}}, "-1": {"nearest_atoms_Å": {"Al": [1.67, 1.67]}, "guest_off_its_site_Å": 0.09, "largest_move_of_a_host_atom_Å": 0.12, "the_cell's_moment_μB": 0, "highest_filled_orbital": {"eV": 5.0, "percent_on_the_guest": 86}, "lowest_empty_orbital": {"eV": 16.25, "percent_on_the_guest": 1}}}}}, "structure": {"host": {"relaxed_in": "r²SCAN", "relaxed_by": "our DFT code", "cell": {"a": 4.884, "c": 12.484}, "sites": [["Al", "6b", 0, 0, 0], ["F", "18e", 0.4135, 0, 0.25]], "starting_structure": "a measured one from the Crystallography Open Database"}, "defect_in_r²SCAN": {"supercell_vectors_Å": [[-4.884, -8.459, 0.0], [-9.768, 0.0, 0.0], [-4.884, -2.82, -8.323]], "the_16_nearest_atoms_from_the_guest_by_charge_Å": {"+1": [["Al", 0.3, 1.58, 1.18], ["Al", 0.3, -1.57, -1.19], ["F", 1.65, 1.73, 0.01], ["F", 1.66, -1.73, -0.02], ["F", 1.24, 0.36, 2.08], ["F", 1.25, -0.35, -2.09], ["F", -0.74, -2.44, -0.02], ["F", -0.74, 2.44, 0.02], ["F", -1.16, 1.09, 2.07], ["F", -1.15, -1.08, -2.08], ["F", -1.73, -1.37, 2.03], ["F", -1.73, 1.37, -2.03], ["F", -3.19, 1.76, 0.0], ["F", -3.19, -1.76, -0.02], ["F", 0.79, 2.91, 2.14], ["F", 0.78, -2.91, -2.14]], "0": [["Al", 0.51, 1.42, 1.06], ["Al", 0.51, -1.42, -1.06], ["F", -0.49, -2.49, 0.01], ["F", -0.49, 2.49, -0.01], ["F", -0.91, 1.11, 2.13], ["F", -0.92, -1.11, -2.13], ["F", 1.51, -0.33, -2.08], ["F", 1.51, 0.33, 2.08], ["F", 1.95, -1.76, -0.01], ["F", 1.95, 1.76, 0.01], ["F", -1.49, -1.39, 2.07], ["F", -1.49, 1.39, -2.07], ["F", -2.93, 1.75, 0.0], ["F", -2.93, -1.75, 0.0], ["Al", -1.93, -2.81, 1.04], ["Al", -1.93, 2.81, -1.04]], "-1": [["Al", 0.48, -1.31, -0.96], ["Al", 0.48, 1.31, 0.97], ["F", -0.92, -1.14, -2.15], ["F", -0.92, 1.14, 2.16], ["F", -0.47, -2.58, -0.01], ["F", -0.46, 2.58, 0.02], ["F", 1.55, -0.36, -2.12], ["F", 1.56, 0.35, 2.13], ["F", 2.01, -1.78, -0.03], ["F", 2.01, 1.78, 0.04], ["F", -1.49, 1.43, -2.11], ["F", -1.49, -1.43, 2.12], ["F", -2.91, 1.74, 0.0], ["F", -2.91, -1.75, 0.01], ["Al", -1.88, 2.81, -1.02], ["Al", -1.88, -2.82, 1.03]]}}}, "notes": {"on all the methods": ["Charges from +3 to −1 were calculated, in a supercell of 64 atoms whose images lie 9.8 Å apart. There, at one mean-value k-point, away from Γ, VASP relaxed 56 defect structures with PBEsol, and then, with r²SCAN, the best at each charge that the defect held. A relaxation stops, often at its first step in the second functional, once it is predicted to gain under 4 meV more in the first or 8 meV in the second (16 after its first step), and that gain is counted. One that runs out of steps may have up to 50 meV left. The size correction (after Kumagai and Oba) uses a static permittivity of 4.7 to 5.0 by axis. Of the structures in PBEsol, 24 began from random distortions, at charges of +2, +1, 0 and −1, and twelve of these came to no usable end. Where PBEsol left other forms near the best there, the lowest few were relaxed in r²SCAN too. Last, four in PBEsol began from the best structure of a nearby charge. That stage found no clearly lower state that is counted. Its best at +3 was so far from stable in PBEsol that it was taken no further.", "Only the nearest neighbours are listed, so longer bonds may be left out.", "Every value leaves out spin–orbit coupling, which in r²SCAN hardly changes the host's gap.", "The host was relaxed with its symmetry kept. On a coarser k-mesh that both codes took, VASP's gap with the supercell's PAW files differs from our DFT code's in HSE06 by −0.041 eV (−0.4%), and in DD-RSH-CAM by −0.172 eV (−1.1%). The conduction-band bottom is set by our DFT code's gap, so depths below it from VASP's cells would change by as much against VASP's own.", "DD-RSH-CAM's share of exact exchange comes from the electronic permittivity in r²SCAN, and wasn't made self-consistent. Fitted to the screening in the random-phase approximation on r²SCAN's bands, its inverse range is 1.55 Å⁻¹.", "The search can still miss a lower structure. In 91 settled defects of a random sample, twelve further random starting structures at each charge that they held lowered the least energy at some Fermi level by over 0.1 eV in 11, in r²SCAN's first supercell. The median of those falls was 0.4 eV (17% of the gap), and the largest 1.9 eV. Counting unstable charges too, 27 of 424 states fell by over 0.1 eV. This record's values include no such further random structures.", "To scale any error here, 0.1 eV is 0.95% of this crystal's gap in HSE06. The tests and other runs of ours that the methods' notes cite mostly used earlier builds of the programs."], "on r²SCAN": ["Aligned by the mean electrostatic potential, HSE06's valence-band top lies 1.18 eV below r²SCAN's, and its conduction-band bottom 0.26 eV above r²SCAN's, whose gap is 9.08 eV with the supercell's settings. Unless it is said below, a deep level stays put while those edges move, so its depth changes by that edge's shift.", "With r²SCAN, VASP also relaxed the states that are stable or nearly so in a larger supercell, of 152 atoms whose images lie 12.5 Å apart, and corrected them likewise. That changed their energies by 0.00 eV at +1, 0.00 eV at 0 and 0.00 eV at −1. One more state was run in that cell, but at a charge of +2, not every run there finished and came to rest, so its energy is less sure. The results include those changes, while the structures and the relaxation that follows a capture are the first cell's. Any other charge takes the change of the nearest one that was repeated. Counting from the valence-band top, the first cell alone gave (+1/0) at 1.90 eV; (0/−1) at 5.23 eV.", "At a charge of −1, it has 2 Al at 1.70 Å, where F had 2 Al at 1.80 Å. At a charge of 0, with one unpaired electron and 90% of the atoms' spin on one O, it has 2 Al at 1.84 Å, where F had 2 Al at 1.80 Å. At a charge of +1, with two unpaired electrons and 81% of the atoms' spin on one O, it has 2 Al at 1.99 Å and 2 F at 2.40 Å, where F had 2 Al at 1.80 Å and 2 F at 2.55 Å.", "At a charge of 0 the defect can capture an electron from the conduction-band bottom, which frees 5.28 eV. The atoms then move, by 1.7 amu^½ Å in mass-weighted distance, and give 1.86 eV to phonons, so the emission peaks at 3.43 eV. Of that relaxation, 0.72 eV is the correction for the cell's size, mostly for the ions' polarisation beyond it. The motion and its forces are only those within the cell. By the forces that set off that motion, the phonons' mean energy is 73 meV, and so the Huang–Rhys factor is 26. That makes the band 0.87 eV wide at half its height in the cold, and 0.92 eV at 300 K. The two states' parabolas cross 1.6 eV up, which is the classical barrier to capture without light. Any error in HSE06's gap passes into these energies. Stiff modes rule the phonons' mean energy, so the Huang–Rhys factor is a lower bound. In our tests of an earlier version of this method in GaN, emission peaks were 0.15 to 0.9 eV too low, or 4 to 26% of its gap.", "F₂ and O₂ are taken as no richer than at 1000 K and 1 bar, and all else is at 0 K. With the Fermi level less than 3.36 eV below the conduction-band bottom its energy is below zero, so it would form until it had pushed the Fermi level back.", "The size correction reaches 1.6 eV in the first supercell, so the energy at a charge of +2 is less sure. HSE06 often makes so wide a gap too narrow, by a few tenths of an eV or, in the widest, by over 2 eV, so levels may lie further from one edge or both than is given, and one just inside the true gap may be missed. The edges' error also passes into the formation energies of charged states, and of those with a shallow or localised carrier.", "The chemical potentials rest on energies at 0 K in r²SCAN, by our DFT code, of the elements, the host and any competing phases, each relaxed within its symmetry and searched for lower magnetic states in small cells. Those phases were picked from lists of known and predicted crystals by earlier calculations and learned potentials' estimates, so one may have been missed. Unmeasured cells that seem to be only the host with a little of the guest weren't counted."], "on HSE06": ["Our DFT code then relaxed the perfect cell and five of the defect's structures in HSE06, on the same lattice. The perfect cell's atoms moved by up to 0.01 Å, which gained 0.02 eV, and the defect's structures were given the same moves beforehand. The valence-band top and the gap of 10.54 eV are HSE06's by our DFT code for the crystal's own cell, whose atoms were relaxed likewise, but on a k-mesh and with its symmetry kept. That widened the gap by 0.03 eV.", "At each structure's end our DFT code searched for a lower electronic state, with the net spin free. The atoms were held in that search, so it can miss a state that is lower only once they have moved. For the states that count it found none more than 0.03 eV lower.", "At a charge of +2 the defect was also relaxed from the structure and spin that it has in DD-RSH-CAM, which gave no clearly lower state that it holds tightly.", "With r²SCAN, VASP also relaxed the states that are stable or nearly so in a larger supercell, of 152 atoms whose images lie 12.5 Å apart, and corrected them likewise. That changed their energies by 0.00 eV at +1, 0.00 eV at 0 and 0.00 eV at −1. One more state was run in that cell, but at a charge of +2, not every run there finished and came to rest, so its energy is less sure. HSE06 wasn't run in that cell, and its energies at those charges are given the same changes. Any other charge takes the change of the nearest one that was repeated.", "As the Fermi level rises through the gap, the defect's charge goes from +2 to +1, then 0, then −1. (+2/+1) lies 0.28 eV above the valence-band top and 10.26 eV below the conduction-band bottom. (+1/0) lies 1.83 eV above the valence-band top and 8.72 eV below the conduction-band bottom. (0/−1) lies 5.18 eV above the valence-band top and 5.36 eV below the conduction-band bottom.", "Counting from the valence-band top, the study from r²SCAN's energies, in HSE06's gap of 10.52 eV on r²SCAN's structure, has (+1/0) at 1.90 eV; (0/−1) at 5.23 eV.", "At a charge of −1, it has 2 Al at 1.69 Å, where F had 2 Al at 1.80 Å. At a charge of 0, with one unpaired electron and 89% of the atoms' spin on one O, it has 2 Al at 1.86 Å, where F had 2 Al at 1.80 Å. At a charge of +1, with two unpaired electrons and 87% of the atoms' spin on one O, it has 2 Al at 2.03 Å and 4 F at 2.41 to 2.47 Å, where F had 2 Al at 1.80 Å and 4 F at 2.55 Å. At a charge of +2, with one unpaired electron and 73% of the atoms' spin on one O, it has 1 F at 1.31 Å, where F had 2 Al at 1.80 Å (of which 2 Al are now 2.04 to 2.32 Å away), and lies 0.6 Å off the site, and one F atom has moved 1.3 Å off its site.", "The defect's own relaxation in HSE06 gained 0.08 eV at +2, 0.03 eV at +1, 0.01 eV at 0 and 0.01 eV at −1.", "At a charge of 0 the defect can capture an electron from the conduction-band bottom, which frees 5.36 eV. The atoms then move, by 1.7 amu^½ Å in mass-weighted distance, and give 2.05 eV to phonons, so the emission peaks at 3.31 eV. Of that relaxation, 0.71 eV is the correction for the cell's size, mostly for the ions' polarisation beyond it. The motion and its forces are only those within the cell. By the forces that set off that motion, the phonons' mean energy is 71 meV, and so the Huang–Rhys factor is 29. That makes the band 0.90 eV wide at half its height in the cold, and 0.96 eV at 300 K. The two states' parabolas cross 1.3 eV up, which is the classical barrier to capture without light. Any error in HSE06's gap passes into these energies. Stiff modes rule the phonons' mean energy, so the Huang–Rhys factor is a lower bound. This hybrid's light, as it's calculated here, wasn't checked against measurement.", "That near the valence-band top, and at so high a charge, (+2/+1) may not lie in the gap at all, given the error of the correction for the cell's size.", "In the study in r²SCAN, the last hole at a charge of +2 is bound hardly more deeply, if at all, than one that traps itself in the perfect crystal, which gains 1.62 eV with its self-interaction avoided. So it may belong or pass to the host, and that charge may not be stable. HSE06 often makes so wide a gap too narrow, by a few tenths of an eV or, in the widest, by over 2 eV, so levels may lie further from one edge or both than is given, and one just inside the true gap may be missed."], "on DD-RSH-CAM": ["Our DFT code then relaxed the perfect cell and five of the defect's structures in DD-RSH-CAM, on the same lattice. The perfect cell's atoms moved by up to 0.14 Å, which gained 0.98 eV, and the defect's structures were given the same moves beforehand. The valence-band top and the gap of 15.53 eV are DD-RSH-CAM's by our DFT code for the crystal's own cell, whose atoms were relaxed likewise, but on a k-mesh and with its symmetry kept. That widened the gap by 0.12 eV. DD-RSH-CAM's share of exact exchange falls from 100% at short range to 51% at long range, which is the inverse of the crystal's electronic permittivity, and is half way between at 0.3 Å.", "At each structure's end our DFT code searched for a lower electronic state, with the net spin free. The atoms were held in that search, so it can miss a state that is lower only once they have moved. For the states that count it found none more than 0.03 eV lower.", "At a charge of +2 the defect was also relaxed from the structure and spin that it has in HSE06, which gave no clearly lower state that it holds tightly.", "With r²SCAN, VASP also relaxed the states that are stable or nearly so in a larger supercell, of 152 atoms whose images lie 12.5 Å apart, and corrected them likewise. That changed their energies by 0.00 eV at +1, 0.00 eV at 0 and 0.00 eV at −1. One more state was run in that cell, but at a charge of +2, not every run there finished and came to rest, so its energy is less sure. DD-RSH-CAM wasn't run in that cell, and its energies at those charges are given the same changes. Any other charge takes the change of the nearest one that was repeated.", "As the Fermi level rises through the gap, the defect's charge goes from +2 to +1, then 0, then −1. (+2/+1) lies 2.82 eV above the valence-band top and 12.70 eV below the conduction-band bottom. (+1/0) lies 5.31 eV above the valence-band top and 10.22 eV below the conduction-band bottom. (0/−1) lies 8.90 eV above the valence-band top and 6.63 eV below the conduction-band bottom.", "Counting from the valence-band top, the study from r²SCAN's energies, in HSE06's gap of 10.5 eV, has (+1/0) at 1.90 eV; (0/−1) at 5.23 eV. That puts (+1/0) 8.62 eV and (0/−1) 5.28 eV below HSE06's conduction-band bottom.", "At a charge of −1, it has 2 Al at 1.67 Å, where F had 2 Al at 1.77 Å. At a charge of 0, with one unpaired electron and 91% of the atoms' spin on one O, it has 2 Al at 1.84 Å, where F had 2 Al at 1.77 Å. At a charge of +1, with two unpaired electrons and 92% of the atoms' spin on one O, it has 2 Al at 2.05 Å and 2 F at 2.44 Å, where F had 2 Al at 1.77 Å and 2 F at 2.49 Å. At a charge of +2, with one unpaired electron and 82% of the atoms' spin on one O, it has 1 F at 1.28 Å, where F had 2 Al at 1.77 Å (of which 2 Al are now 2.04 to 2.34 Å away), and lies 0.6 Å off the site, and one F atom has moved 1.4 Å off its site.", "The defect's own relaxation in DD-RSH-CAM gained 0.22 eV at +2, 0.11 eV at +1, 0.02 eV at 0 and 0.02 eV at −1.", "At a charge of −1 the defect can capture a hole from the valence-band top, which frees 8.90 eV. The atoms then move, by 1.7 amu^½ Å in mass-weighted distance, and give 2.07 eV to phonons, so the emission peaks at 6.83 eV. Of that relaxation, 0.72 eV is the correction for the cell's size, mostly for the ions' polarisation beyond it. The motion and its forces are only those within the cell. By the forces that set off that motion, the phonons' mean energy is 85 meV, and so the Huang–Rhys factor is 24. That makes the band 0.99 eV wide at half its height in the cold, and 1.02 eV at 300 K. The two states' parabolas cross 5.6 eV up, which is the classical barrier to capture without light. Any error in DD-RSH-CAM's gap passes into these energies. Stiff modes rule the phonons' mean energy, so the Huang–Rhys factor is a lower bound. This hybrid's light, as it's calculated here, wasn't checked against measurement.", "In the study in r²SCAN, the last hole at a charge of +2 is bound hardly more deeply, if at all, than one that traps itself in the perfect crystal, which gains 1.62 eV with its self-interaction avoided. So it may belong or pass to the host, and that charge may not be stable. In our tests on seven alkali halides, DD-RSH-CAM's gap was within 0.45 eV of the measured one in five, and 0.8 and 1.3 eV too wide in the two fluorides. So this gap may be too wide, and levels may lie nearer one edge or both than is given."]}, "run_times": ["HSE06 single point, with a search for lower states, in our DFT code, 2 runs (64 atoms): 109 to 198 s each on 8 vCPUs (AMD EPYC, Intel Xeon).", "HSE06 relaxation, with a search for lower states, in our DFT code, 3 runs (64 atoms): 100 to 494 s each on 8 vCPUs (AMD EPYC, Intel Xeon).", "HSE06 band edges of the host in our DFT code (8 atoms): 6 s on 16 vCPUs (AMD EPYC).", "HSE06 relaxation of the host's own cell in our DFT code (8 atoms): 19 s on 8 vCPUs (AMD EPYC).", "HSE06 band edges of the host in our DFT code (8 atoms): 10 s on 8 vCPUs (AMD EPYC).", "HSE06 relaxation, with a search for lower states, in our DFT code, 3 runs (64 atoms): 11 to 20 s each on one H200.", "DD-RSH-CAM single point, with a search for lower states, in our DFT code, 2 runs (64 atoms): 190 to 843 s each on 8 vCPUs (AMD EPYC).", "DD-RSH-CAM relaxation, with a search for lower states, in our DFT code, 6 runs (64 atoms): 182 to 639 s each on 8 vCPUs (AMD EPYC, Intel Xeon).", "DD-RSH-CAM band edges of the host in our DFT code (8 atoms): 11 s on 16 vCPUs (AMD EPYC).", "DD-RSH-CAM relaxation of the host's own cell in our DFT code (8 atoms): 32 s on 8 vCPUs (AMD EPYC).", "DD-RSH-CAM band edges of the host in our DFT code (8 atoms): 18 s on 8 vCPUs (AMD EPYC).", "HSE06 single point of a reference in our DFT code, 2 runs (2 atoms): 5 to 10 s each on 8 vCPUs (AMD EPYC).", "r²SCAN single point, with a search for lower states, in our DFT code, 4 runs (64 atoms): 21 to 85 s each on 8 vCPUs (AMD EPYC).", "r²SCAN single point of a reference in our DFT code, 2 runs (2 atoms): 5 to 12 s each on 8 vCPUs (AMD EPYC).", "G₀W₀ of the host in our DFT code (8 atoms): 5 s on 16 vCPUs (AMD EPYC).", "G₀W₀ of a doped supercell in our DFT code (64 atoms): 19 s on 16 vCPUs (AMD EPYC)."]}